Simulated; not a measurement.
{"formula": "ThCu2Si2", "space_group": "I4/mmm", "property": "Seebeck coefficient against doping and temperature", "of": {"carriers": "holes"}, "method": {"name": "Boltzmann equation at a constant relaxation time, on r²SCAN's bands with spin–orbit coupling", "program": "The DFT code and BoltzTraP2 26.3.1", "known_error": "In our tests on six undoped semimetals at 300 K, it had the wrong sign in four, and missed the measured coefficients by 9 to 177 μV/K. In later tests with the DFT code on ScAs and WSi₂, whose bands overlap by over 1 eV, it had the right signs, and missed their small coefficients by up to 7 μV/K. Our only test on a doped crystal whose bands overlap by over 0.1 eV in r²SCAN was Cu₃SbSe₄, which is really a semiconductor, and there it missed measured coefficients by up to 340 μV/K."}, "notes": ["Each mass is that of one parabolic band with as many holes and the same conductivity or Seebeck coefficient. Those are of the holes alone, and count the undoped crystal's own among them.", "The values without an axis are for grains of all orientations side by side.", "While one sign of carrier conducts, the coefficient depends on how the relaxation time changes with energy, and not on its length. The second set of values has scattering in proportion to the density of states, which in doped crystals missed measurements by more, nearly always falling short, and sometimes had the wrong sign. Among undoped semimetals it had the measured sign in CoSi, NbP, NbAs, TaAs and ScAs, but on r²SCAN's bands not in Fe₂VAl.", "Doping only moves the Fermi level in the static crystal's bands, which is crude at 10²¹ per cm³. Phonon drag and polarons are left out, and whether the crystal can be so doped or so heated isn't calculated."], "caution": "Some of these results are doubtful; see the notes after them.", "structure": {"cell": {"a": 4.118, "c": 9.747}, "sites": [["Th", "2a", 0, 0, 0], ["Cu", "4d", 0, 0.5, 0.25], ["Si", "4e", 0, 0, 0.3773]], "relaxed_in": "r²SCAN", "starting_structure": "a calculated one from the Materials Project"}, "values": {"net_doping_per_cm3": [1e+18, 1e+19, 1e+20, 1e+21], "seebeck_coefficient_microvolt_per_K": {"300 K": [3, 3, 3, 5], "600 K": [2, 2, 2, 5], "900 K": [-3, -2, -2, 1]}, "seebeck_coefficient_with_scattering_by_density_of_states_microvolt_per_K": {"300 K": [-11, -12, -12, -3], "600 K": [-6, -6, -6, 2], "900 K": [1, 1, 2, 8]}, "seebeck_coefficient_by_axis_microvolt_per_K": {"a": {"300 K": [1, 1, 1, 2], "600 K": [1, 1, 1, 1], "900 K": [-1, -1, -1, -1]}, "c": {"300 K": [10, 10, 11, 16], "600 K": [5, 5, 7, 16], "900 K": [-8, -8, -6, 7]}}, "conductivity_over_relaxation_time_1e18_per_ohm_m_s": {"300 K": [260, 260, 260, 270], "600 K": [270, 270, 270, 270], "900 K": [270, 270, 270, 280]}, "conductivity_over_relaxation_time_by_axis_1e18_per_ohm_m_s": {"a": {"300 K": [310, 310, 310, 310], "600 K": [310, 310, 310, 310], "900 K": [310, 310, 310, 310]}, "c": {"300 K": [170, 170, 180, 200], "600 K": [190, 190, 190, 200], "900 K": [200, 200, 200, 210]}}, "undoped_seebeck_coefficient_microvolt_per_K": {"300 K": 3, "600 K": 2, "900 K": -3}, "undoped_seebeck_coefficient_with_scattering_by_density_of_states_microvolt_per_K": {"300 K": -11, "600 K": -6, "900 K": 1}, "undoped_seebeck_coefficient_by_axis_microvolt_per_K": {"a": {"300 K": 1, "600 K": 1, "900 K": -1}, "c": {"300 K": 10, "600 K": 5, "900 K": -8}}, "undoped_conductivity_over_relaxation_time_1e18_per_ohm_m_s": {"300 K": 260, "600 K": 270, "900 K": 270}, "undoped_conductivity_over_relaxation_time_by_axis_1e18_per_ohm_m_s": {"a": {"300 K": 310, "600 K": 310, "900 K": 310}, "c": {"300 K": 170, "600 K": 190, "900 K": 200}}, "undoped_carriers_of_each_sign_per_cm3": {"300 K": 1.8e+21, "600 K": 1.9e+21, "900 K": 2e+21}, "fermi_level_below_the_valence_band_top_eV": {"300 K": [1.05, 1.05, 1.06, 1.11], "600 K": [1.05, 1.05, 1.05, 1.11], "900 K": [1.05, 1.05, 1.05, 1.11]}, "conductivity_mass_in_electron_masses": {"300 K": [0.29, 0.29, 0.3, 0.34], "600 K": [0.31, 0.31, 0.31, 0.36], "900 K": [0.33, 0.33, 0.34, 0.38]}, "seebeck_mass_in_electron_masses": {"300 K": [0.92, 0.92, 0.93, 0.98], "600 K": [0.9, 0.9, 0.9, 0.86], "900 K": [0.88, 0.88, 0.88, 0.83]}, "highest_power_factor_over_relaxation_time_1e10_W_per_m_K2_s": {"300 K": 0.79, "600 K": 0.6, "900 K": 0.035}, "doping_at_that_power_factor_per_cm3": {"300 K": 1e+21, "600 K": 1e+21, "900 K": 1e+21}, "seebeck_coefficient_at_that_power_factor_microvolt_per_K": {"300 K": 5, "600 K": 5, "900 K": 1}, "overlap_of_these_bands_eV": 1.5}, "ground_state": {"method": "r²SCAN", "program": "dft", "energy_above_hull_meV_per_atom": 0, "magnetic_order": "none"}, "notes_on_the_results": {"notes": ["The undoped crystal's own electrons and holes change the coefficient by 10 μV/K or more up to 10²¹ per cm³ at 300 K, up to 10²¹ at 600 K and up to 10²¹ at 900 K, and the second set's often at heavier doping and lower temperature too. Those values, of which some even have their sign reversed, hang on the overlap, and on giving electrons and holes the same relaxation time. r²SCAN can close a real gap.", "The bands have an overlap of 1.50 eV, against an overlap of 1.46 eV without spin–orbit coupling. A narrow gap or an overlap can change much with the method, and these results with it. r²SCAN puts empty f bands too low and filled ones too high, so these results would be unreliable if the narrow f bands of Th lay near a band edge, which this calculation doesn't tell.", "Within 0.3 eV of their top, the valence bands have maxima at the zone-boundary point k = (0, 0, 1) (one valley). Here k is in the reciprocal axes of the conventional cell. Valleys with a barrier of under 15 meV between them count as one.", "BoltzTraP2 interpolated the bands from 829 k-points that symmetry leaves distinct, and misses further points in and around the overlap by about 7 meV.", "If the real crystal has a gap, even HSE06 may leave it too narrow or closed, since the structure was relaxed without one, which can move the bonds that set it.", "The undoped values hang on the overlap, and the coefficient above all on the assumption that electrons and holes have the same relaxation time. At 300, 600 and 900 K the two sets disagree even in its sign, so the bands alone don't settle it.", "The highest power factor is sought among the dopings of 10¹⁷ to 10²¹ per cm³ that give the coefficient the carriers' own sign, and leave the Fermi level within 0.5 eV of the overlap. At 300, 600 and 900 K it is still rising at one of those limits. At 300, 600 and 900 K its coefficient is under 100 μV/K in size, so the carriers' own conduction of heat would leave a poor thermoelectric.", "The remaining notes are on the crystal's structure and ground state.", "Learned potentials relaxed some other structures of this formula and put them higher, and DFT didn't calculate them, so one may still be lower."]}, "run_times": {"this_property": ["r²SCAN+SOC single point with band energies, 4 runs (5 atoms, 600 k-points): from 11 s (bands at 272 k-points) to 34 s (bands at 263 k-points) on 16 vCPUs, summing to 74 s.", "BoltzTraP2, band interpolation and Boltzmann transport (5 atoms, 10 bands, 829 irreducible k-points): 50 s on 4 vCPUs (AMD EPYC).", "BoltzTraP2, band interpolation and search for valleys (5 atoms, 10 bands, 829 irreducible k-points): 42 s on 4 vCPUs (AMD EPYC).", "Together these used 26 vCPU-minutes."]}}